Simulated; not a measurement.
{"formula": "SrNiIn3", "space_group": "I4mm", "property": "electric field gradients and quadrupole couplings", "method": {"name": "r²SCAN", "program": "dft", "known_error": "In our tests on 74 crystals, 83 quadrupole couplings of various elements lay typically 10% from the measured ones, and within 25% four times in five, though small ones can be far off."}, "notes": ["The gradients are for atoms at rest. Vzz is the tensor's principal value of largest size. A coupling is the size of eQVzz/h, for the isotope's tabulated quadrupole moment Q (Stone, IAEA, INDC(NDS)-0833, 2021). A site's number counts its element's sites in the structure's order.", "Spin–orbit coupling is left out, which can move the gradients at and beside In. In our tests it moved some heavy elements' by next to nothing, and Bi's in Bi₂Se₃ by over half."], "caution": "Some of these results are doubtful; see the notes after them.", "structure": {"cell": {"a": 4.644, "c": 11.3}, "sites": [["Sr", "2a", 0, 0, 0], ["Ni", "2a", 0, 0, 0.3651], ["In", "2a", 0, 0, 0.5873], ["In", "4b", 0, 0.5, 0.2645]], "relaxed_in": "r²SCAN", "starting_structure": "a calculated one from the Alexandria database"}, "values": {"sites": {"Sr": {"Vzz_1e21_V_per_m2": 2.86, "asymmetry": 0.0, "isotope": "87Sr", "quadrupole_coupling_size_MHz": 21.1, "highest_NQR_line_MHz": 3.51}, "Ni": {"Vzz_1e21_V_per_m2": null}, "In1": {"Vzz_1e21_V_per_m2": -4.69, "asymmetry": 0.0, "Vzz_axis": "along c (towards a neighbouring Ni)", "isotope": "115In", "quadrupole_coupling_size_MHz": 87.6, "highest_NQR_line_MHz": 14.6}, "In2": {"Vzz_1e21_V_per_m2": 10.4, "asymmetry": 0.63, "Vzz_axis": "at right angles to c", "isotope": "115In", "quadrupole_coupling_size_MHz": 195, "highest_NQR_line_MHz": 31.4}}}, "ground_state": {"method": "r²SCAN", "program": "dft", "energy_above_hull_meV_per_atom": 75, "magnetic_order": "none"}, "notes_on_the_results": {"notes": ["In 10²¹ V/m², Vzz comes out as +0.21 (asymmetry 0.00) at Ni. That isn't given as a value, since it changes much with the k-points.", "At In1, a coarser mesh of k-points changes the gradient by 7%.", "By Löwdin's projections, In1's p orbital along the axis of Vzz holds 0.71 electrons, and the two across it 0.71 each on average; In2's p orbital along the axis of Vzz holds 0.61 electrons, and the two across it 0.75 each on average. These counts move charge from anions to cations, so they compare only between sites with like neighbours, and to about 0.03 electron. In our tests an imbalance of under 0.2 electron followed the gradient poorly.", "At Sr, a coarser mesh of k-points may change the gradient by up to a quarter, or by 0.04 × 10²¹ V/m² where it is small."]}, "run_times": {"this_property": ["r²SCAN single point with electric field gradients (5 atoms, 3,888 k-points): 13 s on 16 vCPUs (AMD EPYC).", "r²SCAN single point with electric field gradients (5 atoms, 1,600 k-points): 47 s on 4 vCPUs (Intel Xeon).", "r²SCAN single point (5 atoms, 864 k-points): 43 s on 4 vCPUs (Intel Xeon).", "Together these used 9.5 vCPU-minutes."]}}